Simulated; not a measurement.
{"formula": "CaBiCuSe3", "space_group": "P2_1/m", "property": "electronic permittivity and Born charges", "method": {"name": "HSE06 perturbation theory, with the ions held, on the structure from r²SCAN+rVV10", "program": "dft", "known_error": "In our tests of HSE06 on 19 crystals without moments, the electronic permittivity was typically 2% from the measured one, and at worst 35% too low."}, "notes": ["The indices and the reflectance, at normal incidence, hold well below the gap and above the vibrations, and the polarisability is by Clausius and Mossotti's relation. A single permittivity is a mean over directions, and the single index and the reflectance follow from the mean electronic permittivity. The principal indices are listed lowest first, and the birefringence is their spread.", "Tensors have x along a and y in the plane of a and b, and a Born tensor is that of the atom at its site's listed position, with a row for each direction of the field. An element's sites are numbered in the structure's order.", "The structure's stability wasn't tested in HSE06.", "The remaining notes are on the crystal's structure and ground state.", "The ground state's two gaps alone don't show whether spin–orbit coupling has inverted the bands.", "r²SCAN+rVV10 puts Cu's and Ag's filled d levels too high, so such a compound's gap is typically 0.6 to 1.1 eV too narrow, and can close.", "With spin–orbit coupling a gap in r²SCAN+rVV10 is usually too narrow, unless the bands are inverted, so it needn't be nearer the real one than the gap without."], "caution": "Some of these results are doubtful; see the notes after them.", "values": {"electronic_permittivity": 9.04, "refractive_index": 3.01, "principal_refractive_indices": [2.792, 3.099, 3.116], "birefringence": 0.324, "reflectance_below_the_gap": 0.251, "electronic_polarisability_Å3_per_formula_unit": 25.7, "electronic_permittivity_tensor": [[8.34, 0, 0.87], [0, 9.6, 0], [0.87, 0, 9.16]], "born_charges_e": [{"site": "Ca", "mean": 3.18, "tensor": [[3.37, 0, -0.48], [0, 2.95, 0], [-0.73, 0, 3.21]]}, {"site": "Bi", "mean": 5.03, "tensor": [[4.14, 0, 1.79], [0, 6.06, 0], [1.68, 0, 4.89]]}, {"site": "Cu", "mean": 0.72, "tensor": [[0.59, 0, 0.22], [0, 0.95, 0], [0.24, 0, 0.62]]}, {"site": "Se1", "mean": -3.22, "tensor": [[-3.37, 0, -0.56], [0, -3.98, 0], [-0.48, 0, -2.3]]}, {"site": "Se2", "mean": -3.21, "tensor": [[-3.34, 0, -0.44], [0, -3.79, 0], [-0.23, 0, -2.48]]}, {"site": "Se3", "mean": -2.51, "tensor": [[-1.39, 0, -0.52], [0, -2.19, 0], [-0.49, 0, -3.94]]}]}, "structure": {"cell": {"a": 8.472, "b": 4.018, "c": 8.852, "beta": 101.45}, "sites": [["Ca", "2e", 0.1722, 0.25, 0.2413], ["Bi", "2e", 0.6664, 0.25, 0.1666], ["Cu", "2e", 0.0737, 0.25, 0.5738], ["Se", "2e", 0.0946, 0.25, 0.8675], ["Se", "2e", 0.585, 0.25, 0.8296], ["Se", "2e", 0.7773, 0.25, 0.4981]], "relaxed_in": "r²SCAN+rVV10", "starting_structure": "a calculated one from the Alexandria database"}, "ground_state": {"method": "r²SCAN+rVV10", "program": "dft", "energy_above_hull_meV_per_atom": 60, "magnetic_order": "none"}, "notes_on_the_results": {"notes": ["Those differ slightly, which adds to the error of any difference between the runs, and can by itself fail a check.", "The field's first k-mesh was too coarse, so HSE06's response is from a finer one.", "Where the gap without exact exchange is narrow or closed, as it is here, HSE06's electronic permittivity can be far off. In our test on PbS, as HSE06 relaxed it, it was 24% too low.", "Spin–orbit coupling more than halves the gap in r²SCAN+rVV10, so these values, which leave it out, may be far off."]}, "run_times": {"this_property": ["HSE06 single point (12 atoms, 30 k-points): 33 s on 16 vCPUs (Intel Xeon).", "HSE06 DFPT permittivity and Born charges with their ground state (12 atoms, 30 k-points): 20 min on 32 vCPUs (Intel Xeon).", "r²SCAN DFPT permittivity and Born charges with their ground state (12 atoms, 30 k-points): 2.3 min on 16 vCPUs (Intel Xeon).", "r²SCAN DFPT permittivity and Born charges with their ground state (12 atoms, 72 k-points, further k-points of its own for the field's response): 2.4 min on 16 vCPUs (Intel Xeon).", "HSE06 DFPT permittivity and Born charges with their ground state (12 atoms, 120 k-points, further k-points of its own for the field's response): 10 min on 32 vCPUs (Intel Xeon).", "Together these used 18 vCPU-hours."]}}